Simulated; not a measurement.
{"formula": "Hf2CoPd", "space_group": "C2/m", "property": "magnetic ground state among collinear orders", "method": {"name": "r²SCAN", "program": "dft", "known_error": "On metals of V to Ni other than oxides and halides in our tests, it told rightly whether a magnet has a net moment or is an antiferromagnet in 82 of 96, made strong magnets' net moments 14% too large on average, and gave moments to 13 of 22 that have no magnetic order. Its competing phases and elements may have used any of our builds. Put on one zero, their energies agreed within 0.13 meV per atom in nine of ten, but about one magnetic run in fifty ended in another state."}, "notes": ["The moments are spins alone, and a site's is that within a sphere whose radius is about 0.4 of its atom's shortest bond.", "A label such as Hf1 counts that element's sites, in the structure's order.", "The values with spin–orbit coupling rest on a further run, with no atom moved and the spins started along c. All the others leave it out.", "r²SCAN puts the magnetic metals Cr, Fe and Co too low in energy beside many of their compounds, so one that has been made can seem unstable, most of all where that element is among its competing phases.", "Plain r²SCAN's moments in the antiferromagnetic metals that we tested were about right where the measured ones are large, but 1 to 2 μB too high where those are about 2 μB or less. Plain r²SCAN also gives moments, small or large, to many metals that have no magnetic order."], "caution": "Some of these results are doubtful; see the notes after them.", "structure": {"cell": {"a": 13.02, "b": 3.167, "c": 8.647, "beta": 130.12}, "sites": [["Hf", "4i", 0.1332, 0, 0.2408], ["Hf", "4i", 0.1485, 0, 0.7891], ["Co", "4i", 0.4124, 0, 0.0367], ["Pd", "4i", 0.4097, 0, 0.5387]], "relaxed_in": "r²SCAN", "starting_structure": "a calculated one from the Open Quantum Materials Database"}, "values": {"magnetic_order": "antiferromagnetic", "kind_of_order_is_decided_in_this_method": true, "net_moment_μB_per_formula_unit": 0.0, "site_moments_μB": {"Hf1": [0.04, -0.04], "Co": [0.76, -0.76]}, "with_spin_orbit": {"sizes_of_spin_moments_μB": {"Co": 0.75}}, "without_it_on_the_same_k_points": {"sizes_of_spin_moments_μB": {"Co": 0.76}}, "list_of_orders": [{"order": "the ground state's order (spins opposed in all of the Co–Co pairs at 2.73 Å, all at 4.16 Å and all at 6.77 Å)", "energy_meV_per_magnetic_atom": -11.2}, {"order": "spins opposed in none of the Co–Co pairs at 2.73 Å, all at 4.16 Å and none at 6.77 Å", "energy_meV_per_magnetic_atom": -9.5}, {"order": "spins opposed in none of the Co–Co pairs at 2.73 Å, all at 4.16 Å and all at 6.77 Å", "energy_meV_per_magnetic_atom": -9.2}, {"order": "spins opposed in all of the Co–Co pairs at 2.73 Å, all at 4.16 Å and none at 6.77 Å", "energy_meV_per_magnetic_atom": -9.0}, {"order": "parallel spins", "energy_meV_per_magnetic_atom": 0}]}, "ground_state": {"method": "r²SCAN", "program": "dft", "energy_above_hull_meV_per_atom": 18}, "notes_on_the_results": {"notes": ["By their coarse meshes of k-points, the list's energies can be several meV off.", "Spins are opposed in all of the Co–Co pairs at 2.73 Å and in none at 3.17 Å. The spins form alternating (1 0 −1) layers, 2.2 Å apart.", "This is the lowest state found from 13 collinear starts. The list's distances and energies, per Co, are from rougher runs with fewer k-points, on the structure relaxed from parallel spins. With the two compared states relaxed and with the full k-points, this state lies 11.6 meV per Co below parallel spins. The list leaves out further states, from −8.5 up."]}}